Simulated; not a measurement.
{"formula": "SiC", "space_group": "R3m", "property": "orbital make-up of the electronic states", "method": {"name": "r²SCAN, with Löwdin's projections of the states", "program": "our DFT code", "known_error": "In our tests on 61 crystals, our DFT code and VASP agreed within 0.05 eV on a centre and 1 point on a share nine times in ten, but another choice of orbitals often changes a share by 10 to 60% of itself, and typically moves a centre by 0.1 eV, or by 0.3 for an early metal's d and 0.7 for a metal's p."}, "notes": ["Our DFT code projects the states on free atoms' orbitals, made orthogonal by Löwdin's method, and our own script averages over energy, so counts and shares are approximate.", "A shell's centre is the mean energy of the middle 80% of its filled states, over all its element's atoms, and its marks are the means around their 10% and 90% points. Its count includes its share of the bonds, so a formally empty shell has one too.", "Energies are from the valence-band top, and states are counted down to −17 eV. A shell may have gaps between its marks, so its centre is a mean and needn't be a level. Weight in a distant band can pull a mark far out, and the centre too.", "The shares of the highest filled and the lowest empty state are means over any states that are degenerate with them. Those within 0.3 eV can differ, since a flatter band nearby can outweigh that state.", "The remaining notes are on the crystal's structure and ground state.", "The gap in r²SCAN is typically 20 to 30% too narrow, by our tests."], "caution": "Some of these results are doubtful; see the notes after them.", "values": {"filled_shells": {"Si 3p": {"electrons_per_atom": 2.0, "centre_eV": null, "lower_mark_eV": null, "upper_mark_eV": -1.7}, "C 2p": {"electrons_per_atom": 3.8, "centre_eV": -3.67, "lower_mark_eV": -7.7, "upper_mark_eV": -1.1}}, "shares_within_0.3_eV_of_the_valence_band_top_percent": {"C 2p": 89, "Si 3p": 7, "the rest": 4}, "shares_within_0.3_eV_of_the_conduction_band_bottom_percent": {"Si 3p": 49, "C 2p": 7, "the rest": 44}, "shares_of_the_highest_filled_state_percent": {"C 2p": 92, "Si 3p": 4, "the rest": 4}, "shares_of_the_lowest_empty_state_percent": {"Si 3p": 49, "C 2p": 6, "the rest": 45}}, "structure": {"cell": {"a": 3.078, "c": 219.052}, "sites": [["Si", "3a", 0, 0, 0], ["Si", "3a", 0, 0, 0.023], ["Si", "3a", 0, 0, 0.046], ["Si", "3a", 0, 0, 0.092], ["Si", "3a", 0, 0, 0.115], ["Si", "3a", 0, 0, 0.1609], ["Si", "3a", 0, 0, 0.1839], ["Si", "3a", 0, 0, 0.2299], ["Si", "3a", 0, 0, 0.2529], ["Si", "3a", 0, 0, 0.2989], ["Si", "3a", 0, 0, 0.3219], ["Si", "3a", 0, 0, 0.3678], ["Si", "3a", 0, 0, 0.4023], ["Si", "3a", 0, 0, 0.4368], ["Si", "3a", 0, 0, 0.4713], ["Si", "3a", 0, 0, 0.5058], ["Si", "3a", 0, 0, 0.5402], ["Si", "3a", 0, 0, 0.5747], ["Si", "3a", 0, 0, 0.6092], ["Si", "3a", 0, 0, 0.6437], ["Si", "3a", 0, 0, 0.6782], ["Si", "3a", 0, 0, 0.7241], ["Si", "3a", 0, 0, 0.7471], ["Si", "3a", 0, 0, 0.7931], ["Si", "3a", 0, 0, 0.8161], ["Si", "3a", 0, 0, 0.8621], ["Si", "3a", 0, 0, 0.8851], ["Si", "3a", 0, 0, 0.931], ["Si", "3a", 0, 0, 0.954], ["C", "3a", 0, 0, 0.0086], ["C", "3a", 0, 0, 0.0316], ["C", "3a", 0, 0, 0.0546], ["C", "3a", 0, 0, 0.1006], ["C", "3a", 0, 0, 0.1236], ["C", "3a", 0, 0, 0.1695], ["C", "3a", 0, 0, 0.1925], ["C", "3a", 0, 0, 0.2385], ["C", "3a", 0, 0, 0.2615], ["C", "3a", 0, 0, 0.3075], ["C", "3a", 0, 0, 0.3305], ["C", "3a", 0, 0, 0.3765], ["C", "3a", 0, 0, 0.411], ["C", "3a", 0, 0, 0.4454], ["C", "3a", 0, 0, 0.4799], ["C", "3a", 0, 0, 0.5144], ["C", "3a", 0, 0, 0.5489], ["C", "3a", 0, 0, 0.5834], ["C", "3a", 0, 0, 0.6179], ["C", "3a", 0, 0, 0.6523], ["C", "3a", 0, 0, 0.6868], ["C", "3a", 0, 0, 0.7328], ["C", "3a", 0, 0, 0.7558], ["C", "3a", 0, 0, 0.8017], ["C", "3a", 0, 0, 0.8247], ["C", "3a", 0, 0, 0.8707], ["C", "3a", 0, 0, 0.8937], ["C", "3a", 0, 0, 0.9397], ["C", "3a", 0, 0, 0.9627]], "relaxed_in": "r²SCAN", "starting_structure": "a calculated one from the Materials Project"}, "ground_state": {"method": "r²SCAN", "program": "our DFT code", "energy_above_hull_meV_per_atom": 0, "magnetic_order": "none"}, "notes_on_the_results": {"notes": ["Part of Si 3p lies far down, among the s bands, which pull its lower mark down to −13.2 eV, and can pull its centre too, which comes out at −6.19 eV, so neither is given as a value.", "The rest of the states lies in shells that aren't named, such as most elements' outer s, or in no orbital, as between the atoms. At the conduction-band bottom it is so large that the named shells are a poor description.", "The remaining notes are on the crystal's structure and ground state.", "Another structure of this formula is level with the crystal within the error of its estimate. The estimate rests on a stored DFT result in VASP's r²SCAN, shifted by a fit to the scale of our DFT code's r²SCAN. Only the shift depends on a structure that a learned potential relaxed."]}, "run_times": {"this_property": ["Our DFT code, r²SCAN single point with density of states (58 atoms, 10×10×10 k-mesh, 21×21×21 k-mesh for the density of states): 48 min on 16 vCPUs (AMD EPYC)."]}}